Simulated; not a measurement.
{"material": "amorphous SiO₂/largely crystalline HfO₂ with an oxide layer of In, at 3.6×10¹⁴ cations/cm²", "family": "thinner and thicker dipole layers between amorphous silica and largely crystalline hafnia", "design": {"dopant": "In", "codopant": null, "share": 50, "cations": 4}, "added_cations_1e14_per_cm2": {"In": 3.63}, "method": "Learned potentials made this structure. NEP89 quenched the two films, and PET-MAD relaxed them, and then, with every mass set to 25 u, melted the middle of the stack at 5000 K, held it at 3200 K for 4.5 ps, cooled it to 1400 K in 9 ps and then to 100 K, and relaxed it. r²SCAN at 500 eV (PAW, Γ point, dipole correction) then relaxed it for up to 12 steps, towards 0.12 eV/Å. Atoms tagged 0 stayed where the potentials put them, and those tagged 2 moved as one body. The undoped stacks' and crystalline oxides' values were calculated beforehand in the DFT code, with the same PAW files. A threshold shift is the vacuum step of a blank, which is the same stack with a layer of HfO₂, less this stack's. The blank's layer has as many cations as this one. What HSE06 adds to the blank is taken from a blank with eight. No cell was tested for whether bonds still join the silica to the hafnia.", "check_against_measurements": "At this dose the method failed its check. With La, Al and Y, mean shifts from the blank were 0.165 V off, where predicting no shift gives 0.166, though the three came out in the measured order. From the stack with no layer, which wasn't the check's zero, they were 0.05 V off. The measured values were interpolated or scaled from other doses, and the other elements and quantities are unchecked at this one. No measured shift was compared for In.", "limits": "There is no silicon channel, gate metal or fixed charge, and the layer was put at the interface by hand. The potentials have no explicit long-range electrostatics. PET-MAD's energies favour large dipoles more than r²SCAN's do, so it probably exaggerates differences between layers. The slab's free faces can set its gap. The melt's height is fixed by an assumed volume for each oxide, which the added thickness mostly repeats.", "note": "This is one small glass. Its step scatters from glass to glass by 0.6 to 1.2 V, depending on the layer, so only the mean of many is a prediction. A state's shares are as the DFT code divides it among the atoms, and another division would give other shares.", "zero_of_the_shifts": "The blank only adds HfO₂ to HfO₂, which should shift nothing, yet its vacuum step lies 0.21 ± 0.05 V from that of the stack with no layer, for an unknown cause. So the zero of these shifts is unsure by about that much, and those from the blank were mostly more negative than the measured ones. This layer's mean shift is negative from the blank and positive from the stack with no layer, so the calculation doesn't show which way it moves a threshold.", "threshold_shift_of_all_cells_V": {"mean": -0.152, "standard_error": 0.062, "cells": 127, "mean_from_the_stack_with_no_layer": 0.06}, "r2SCAN": {"vacuum_step_hafnia_less_silica_eV": -1.212, "slab_gap_eV": 3.512, "highest_filled_state_shares": {"O": 0.95, "Si": 0.0, "Hf": 0.04, "In": 0.0}, "lowest_empty_state_shares": {"O": 0.57, "Si": 0.02, "Hf": 0.11, "In": 0.3}, "threshold_shift_V": -0.656, "largest_force_left_eV_per_angstrom": 0.095, "dopants": {"In": {"effective_coordination_number": 4.55, "oxygen_bond_angstrom": 2.108, "share_of_its_oxygens_on_Si": 0.28, "share_of_its_oxygens_on_Hf": 0.78}}, "Si_O_Si_bridges": 43, "oxygens_on_one_Si": 10, "O_O_bonds": 0}, "structure_from_the_learned_potentials": {"cell_angstrom": [10.5, 10.5, 28.0], "elements": "O O O O Si O O Si Si Si O O Si O O O O Si Si O O O O O Si Si O Si O O O O O Si Si Si O Si Si Si Si O O O O O O Si O O O O O O O O O O Si Si Si O O Si O O Si O O O Si O O O Hf O O Hf O O O Hf O O Hf O Hf Hf O O O O Hf Hf Hf O O O Hf Hf O O O O O O O Hf Hf Hf Hf O O Hf Hf O O O O Hf O O Hf Hf O Hf O Hf O O O Hf O O O O O O Hf O O O O O O O O In In O In O O In", "tags": "0100101111100111011011101001101010000000011100100110101000010000011011102121121212222122211211122112222222111111122211111211211212121212222212111111111111", "positions_angstrom": [[6.782, 2.084, 7.523], [9.066, 8.477, 10.746], [2.41, 1.189, 8.32], [6.141, 0.869, 5.283], [9.078, 8.826, 12.332], [6.708, 7.78, 6.552], [5.509, 6.932, 12.376], [10.351, 0.798, 11.676], [0.231, 5.577, 9.762], [6.532, 7.389, 13.53], [3.499, 6.298, 15.786], [4.824, 8.987, 5.404], [7.979, 6.825, 6.97], [5.272, 0.358, 12.46], [4.601, 6.159, 9.976], [1.098, 6.835, 10.255], [10.348, 5.186, 8.205], [2.232, 0.509, 9.839], [8.473, 7.22, 9.874], [9.706, 1.882, 7.926], [1.132, 10.31, 11.328], [2.286, 6.842, 19.038], [9.221, 5.866, 10.341], [5.014, 4.557, 7.72], [5.078, 10.464, 10.906], [10.426, 5.354, 6.59], [1.465, 5.712, 6.138], [1.578, 2.596, 13.373], [2.134, 9.38, 9.357], [2.702, 5.34, 8.416], [1.549, 1.918, 10.385], [10.083, 3.88, 6.033], [2.533, 3.356, 12.291], [9.359, 0.531, 8.76], [7.016, 2.098, 5.91], [4.957, 0.007, 6.011], [5.346, 5.989, 5.462], [6.513, 0.741, 8.38], [1.21, 9.049, 8.044], [5.143, 7.518, 6.071], [9.977, 2.309, 6.379], [6.942, 7.027, 10.236], [9.258, 3.695, 17.833], [0.944, 4.308, 10.439], [9.336, 6.486, 6.094], [7.905, 10.429, 8.399], [3.621, 0.517, 10.613], [2.366, 6.455, 7.289], [0.948, 1.643, 6.044], [7.689, 8.395, 13.016], [6.084, 0.808, 9.944], [7.331, 5.355, 7.159], [10.345, 8.046, 13.017], [8.602, 1.874, 5.57], [3.649, 3.665, 9.981], [1.222, 7.476, 7.834], [6.362, 3.542, 5.51], [3.753, 7.246, 6.934], [2.174, 0.802, 6.724], [5.472, 7.265, 10.778], [5.979, 4.816, 6.44], [10.334, 9.829, 8.319], [5.356, 10.391, 7.609], [4.13, 4.898, 9.036], [1.809, 9.721, 6.696], [5.1, 8.841, 10.618], [2.202, 3.356, 10.694], [3.577, 0.885, 5.904], [9.515, 1.016, 10.3], [2.953, 7.91, 12.979], [8.151, 5.722, 15.414], [8.545, 7.534, 8.289], [7.612, 5.514, 20.89], [9.734, 5.846, 15.1], [2.36, 6.633, 21.187], [1.041, 9.94, 17.792], [9.463, 1.393, 19.02], [9.362, 1.381, 21.188], [0.052, 1.803, 16.326], [7.61, 8.04, 20.698], [7.172, 6.062, 14.163], [4.11, 4.049, 22.287], [4.102, 2.793, 20.704], [5.861, 8.006, 22.65], [2.36, 1.384, 21.188], [8.109, 4.056, 15.411], [5.862, 6.632, 21.182], [4.11, 9.298, 22.285], [2.363, 5.199, 22.717], [3.818, 4.551, 17.722], [7.763, 1.086, 17.008], [0.608, 8.039, 20.701], [7.607, 7.64, 18.423], [3.942, 6.746, 18.02], [4.256, 2.635, 18.507], [5.864, 5.197, 22.71], [0.609, 2.79, 20.706], [9.16, 9.065, 18.336], [4.43, 1.213, 14.03], [5.862, 1.382, 21.187], [9.362, 2.754, 22.658], [2.358, 8.006, 22.656], [5.861, 10.446, 22.713], [2.362, 10.448, 22.714], [4.11, 0.267, 20.895], [7.61, 2.79, 20.703], [6.604, 9.075, 17.401], [10.18, 3.745, 15.977], [7.654, 2.468, 18.543], [0.423, 7.954, 18.564], [2.732, 10.278, 16.751], [4.44, 3.314, 14.818], [8.933, 9.53, 15.612], [0.611, 9.295, 22.285], [7.612, 9.294, 22.283], [9.362, 10.444, 22.715], [2.439, 1.392, 13.993], [5.79, 8.267, 14.678], [5.751, 6.78, 18.938], [6.944, 9.916, 15.743], [9.374, 6.712, 19.092], [7.612, 0.265, 20.896], [2.991, 4.362, 15.877], [3.575, 8.157, 14.769], [9.36, 8.003, 22.653], [9.641, 0.224, 17.273], [3.676, 8.588, 17.203], [7.613, 4.048, 22.283], [3.749, 1.591, 16.871], [9.36, 5.197, 22.712], [6.199, 3.521, 17.633], [0.612, 4.046, 22.29], [2.397, 1.867, 19.048], [5.86, 2.757, 22.655], [1.321, 4.184, 17.063], [0.612, 0.263, 20.895], [0.613, 5.512, 20.896], [2.36, 2.757, 22.66], [9.363, 6.631, 21.183], [4.102, 8.042, 20.701], [0.703, 7.229, 16.826], [4.11, 5.516, 20.895], [4.199, 10.114, 15.139], [6.321, 1.192, 14.852], [9.301, 10.4, 12.565], [5.853, 1.548, 19.12], [1.858, 9.16, 15.236], [6.345, 3.049, 15.679], [1.544, 8.247, 11.566], [7.706, 6.523, 16.723], [0.616, 2.876, 18.625], [0.194, 2.05, 12.689], [1.323, 3.717, 14.557], [0.004, 7.974, 15.116]]}, "structure_after_r2SCAN": {"cell_angstrom": [10.5, 10.5, 28.0], "elements": "O O O O Si O O Si Si Si O O Si O O O O Si Si O O O O O Si Si O Si O O O O O Si Si Si O Si Si Si Si O O O O O O Si O O O O O O O O O O Si Si Si O O Si O O Si O O O Si O O O Hf O O Hf O O O Hf O O Hf O Hf Hf O O O O Hf Hf Hf O O O Hf Hf O O O O O O O Hf Hf Hf Hf O O Hf Hf O O O O Hf O O Hf Hf O Hf O Hf O O O Hf O O O O O O Hf O O O O O O O O In In O In O O In", "tags": "0100101111100111011011101001101010000000011100100110101000010000011011102121121212222122211211122112222222111111122211111211211212121212222212111111111111", "positions_angstrom": [[6.782, 2.084, 7.523], [8.932, 8.427, 10.788], [2.41, 1.189, 8.32], [6.141, 0.869, 5.283], [9.041, 8.691, 12.385], [6.708, 7.78, 6.552], [5.567, 6.742, 12.295], [10.316, 0.65, 11.705], [0.221, 5.557, 9.764], [6.589, 7.045, 13.485], [3.664, 5.799, 15.877], [4.824, 8.987, 5.404], [7.979, 6.825, 6.97], [5.318, 0.204, 12.511], [4.537, 6.168, 9.956], [1.076, 6.821, 10.252], [10.348, 5.186, 8.205], [2.279, 0.481, 9.83], [8.442, 7.177, 9.861], [9.706, 1.882, 7.926], [1.106, 10.193, 11.349], [2.376, 6.053, 18.874], [9.206, 5.838, 10.334], [5.014, 4.557, 7.72], [5.106, 10.411, 10.944], [10.426, 5.354, 6.59], [1.465, 5.712, 6.138], [1.685, 2.358, 13.247], [2.152, 9.376, 9.337], [2.702, 5.34, 8.416], [1.584, 1.857, 10.418], [10.083, 3.88, 6.033], [2.473, 3.378, 12.268], [9.359, 0.531, 8.76], [7.016, 2.098, 5.91], [4.957, 0.007, 6.011], [5.346, 5.989, 5.462], [6.513, 0.741, 8.38], [1.21, 9.049, 8.044], [5.143, 7.518, 6.071], [9.977, 2.309, 6.379], [6.897, 6.933, 10.107], [9.299, 2.955, 17.654], [0.928, 4.259, 10.381], [9.336, 6.486, 6.094], [7.905, 10.429, 8.399], [3.648, 0.459, 10.635], [2.366, 6.455, 7.289], [0.948, 1.643, 6.044], [7.674, 8.231, 13.148], [6.088, 0.772, 9.953], [7.331, 5.355, 7.159], [10.339, 7.88, 12.952], [8.602, 1.874, 5.57], [3.643, 3.649, 9.959], [1.222, 7.476, 7.834], [6.362, 3.542, 5.51], [3.753, 7.246, 6.934], [2.174, 0.802, 6.724], [5.476, 7.211, 10.744], [5.979, 4.816, 6.44], [10.334, 9.829, 8.319], [5.356, 10.391, 7.609], [4.13, 4.898, 9.036], [1.809, 9.721, 6.696], [5.112, 8.784, 10.651], [2.196, 3.33, 10.667], [3.577, 0.885, 5.904], [9.509, 0.952, 10.324], [2.896, 7.568, 13.074], [8.347, 5.212, 15.093], [8.545, 7.534, 8.289], [7.739, 4.644, 20.682], [9.914, 5.361, 14.799], [2.487, 5.763, 20.979], [1.122, 9.176, 17.83], [9.594, 0.641, 18.867], [9.489, 0.511, 20.98], [0.28, 1.139, 16.327], [7.736, 7.17, 20.49], [7.357, 5.685, 13.885], [4.237, 3.179, 22.079], [4.229, 1.922, 20.496], [5.987, 7.135, 22.442], [2.486, 0.514, 20.98], [8.3, 3.541, 15.104], [5.989, 5.761, 20.974], [4.236, 8.428, 22.077], [2.49, 4.329, 22.508], [3.96, 3.923, 17.732], [7.94, 0.315, 16.921], [0.734, 7.169, 20.492], [7.745, 6.893, 18.224], [4.093, 6.241, 17.991], [4.44, 1.988, 18.316], [5.99, 4.327, 22.502], [0.735, 1.92, 20.498], [9.288, 8.293, 18.195], [4.451, 0.804, 14.209], [5.988, 0.512, 20.978], [9.488, 1.884, 22.45], [2.485, 7.136, 22.448], [5.987, 9.576, 22.505], [2.488, 9.578, 22.506], [4.237, -0.603, 20.686], [7.737, 1.92, 20.494], [6.736, 8.371, 17.27], [10.299, 3.089, 15.908], [7.778, 1.705, 18.369], [0.557, 7.145, 18.374], [2.793, 9.82, 16.902], [4.577, 2.962, 14.732], [9.058, 8.89, 15.51], [0.737, 8.425, 22.077], [7.738, 8.424, 22.075], [9.488, 9.574, 22.507], [2.583, 1.088, 13.616], [5.781, 7.713, 14.712], [5.941, 6.001, 18.784], [7.061, 9.349, 15.668], [9.5, 5.901, 18.87], [7.738, -0.605, 20.688], [3.115, 3.852, 15.924], [3.584, 7.701, 14.864], [9.486, 7.133, 22.445], [9.808, -0.56, 17.16], [3.756, 8.117, 17.302], [7.739, 3.178, 22.075], [3.774, 1.254, 16.545], [9.486, 4.327, 22.504], [6.324, 2.796, 17.49], [0.738, 3.176, 22.081], [2.599, 0.848, 18.728], [5.986, 1.887, 22.446], [1.387, 3.553, 17.088], [0.738, -0.607, 20.687], [0.739, 4.642, 20.688], [2.486, 1.886, 22.452], [9.489, 5.761, 20.975], [4.229, 7.172, 20.492], [0.927, 6.538, 16.596], [4.236, 4.646, 20.687], [4.224, 9.621, 15.216], [6.403, 0.697, 14.932], [9.262, 10.269, 12.61], [5.949, 0.769, 18.896], [1.892, 8.771, 15.341], [6.501, 2.676, 15.475], [1.583, 8.157, 11.628], [7.859, 5.871, 16.466], [0.784, 2.031, 18.423], [0.204, 1.893, 12.712], [1.489, 3.247, 14.617], [0.145, 7.428, 14.974]]}, "run_times": ["melt and quench of 2 cells with the learned potential PET-MAD, 64 runs (154 atoms): 1,990 to 5,156 s each on 4 vCPUs (AMD EPYC, Intel Xeon).", "r²SCAN relaxation, 127 runs (154 atoms): 94 to 569 s each on 16 vCPUs (AMD EPYC, Intel Xeon).", "HSE06 single point, 4 runs (154 atoms): 332 to 412 s each on 16 vCPUs (AMD EPYC)."]}